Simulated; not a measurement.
{"formula": "NiSc2NpO8", "space_group": "C2/m", "property": "relaxed structure and formation energy", "method": {"name": "r²SCAN+U (U = 2.4 eV on Ni)", "program": "dft", "known_error": "On oxides and halides with a U in our tests, it missed measured formation enthalpies by 0.03 eV per atom and volumes by 1% on average."}, "notes": ["A learned potential took the relaxation's first steps, and DFT finished it. No distortion of lower symmetry was looked for, except any that an order of spins or orbitals brings, so the crystal may be unstable against one.", "The values with spin–orbit coupling rest on a further run, with no atom moved and the spins started along c. All the others leave it out. With Pa to Cm we haven't tested the coupling's effect on the formation energy against measurement, and it can differ much between functionals and between programs.", "The hull is built from a list of measured and predicted phases of these elements, in the same method. Most of those were relaxed by a learned potential and then loosely by DFT, which in a few left the potential's cell as it was.", "The energies of the metals with a U, and of O₂, F₂ and Cl₂, each have a shift that is fitted to measured formation enthalpies.", "A label such as O1 counts that element's sites, in the structure's order.", "Our list of phases has no other structure of this formula, so none was compared.", "Neptunium has no stable isotope, so this crystal is radioactive.", "In our tests on oxides, the gap in r²SCAN with a U missed measured ones by 0.5 eV on average, and was about as often too wide as too narrow.", "r²SCAN+U can choose the wrong magnetic order, or give one to a crystal that really has none."], "caution": "Some of these results are doubtful; see the notes after them.", "structure": {"cell": {"a": 6.928, "b": 6.532, "c": 6.408, "beta": 94.68}, "sites": [["Ni", "2a", 0, 0, 0], ["Sc", "4i", 0.4764, 0, 0.2286], ["Np", "2c", 0, 0, 0.5], ["O", "4g", 0, 0.291, 0], ["O", "4h", 0, 0.3034, 0.5], ["O", "4i", 0.1774, 0, 0.2373], ["O", "4i", 0.1984, 0, 0.723]], "relaxed_in": "r²SCAN+U (U = 2.4 eV on Ni)", "before_relaxation": {"source": "a calculated one from the Alexandria database", "space_group": "C2/m", "cell": {"a": 7.004, "b": 6.598, "c": 6.46, "beta": 94.53}, "sites": [["Ni", "2a", 0, 0, 0], ["Sc", "4i", 0.4768, 0, 0.229], ["Np", "2c", 0, 0, 0.5], ["O", "4g", 0, 0.2926, 0], ["O", "4h", 0, 0.3031, 0.5], ["O", "4i", 0.1767, 0, 0.2386], ["O", "4i", 0.1998, 0, 0.7221]]}}, "values": {"formation_energy_eV_per_atom": -2.783, "energy_above_hull_meV_per_atom": 126, "band_gap_eV": 0.56, "gap_is_direct": false, "least_direct_gap_eV": 0.78, "density_g_per_cm3": 5.9, "volume_Å3_per_atom": 12.04, "magnetic_order": "ferromagnetic", "kind_of_order_is_decided_in_this_method": false, "net_moment_μB_per_formula_unit": 1.0, "formation_energy_with_spin_orbit_eV_per_atom": -2.817, "band_gap_with_spin_orbit_eV": 0.49, "dimensions_of_bonding": 3, "is_polar": false, "nearest_neighbours_Å": {"Ni–O": 1.88, "Np–O": 1.9, "Sc–O": 2.02}, "neighbours": {"Ni": "6 O (2 at 1.88, 2 at 1.90 and 2 at 2.33 Å) [NiO₆ octahedron, uneven bonds, angles 77 to 103°]", "Sc": "6 O at 2.02 to 2.25 Å [ScO₆ octahedron, uneven bonds, angles 73 to 100°]", "Np": "6 O (2 at 1.90, 2 at 1.98 and 2 at 2.16 Å) [NpO₆ octahedron, uneven bonds, angles 81 to 99°]", "O1": "1 Ni at 1.90 Å and 2 Sc at 2.02 Å", "O2": "1 Np at 1.98 Å and 2 Sc at 2.16 Å", "O3": "1 Ni at 1.88 Å, 1 Sc at 2.08 Å and 1 Np at 2.16 Å", "O4": "1 Np at 1.90 Å, 1 Sc at 2.25 Å and 1 Ni at 2.33 Å"}, "shortest_distances_of_other_pairs_Å": {"Sc–Sc": 2.97, "Ni–Np": 3.2, "Ni–Sc": 3.5, "Sc–Np": 3.7}, "lowest_mixture_of_other_formulas": [{"formula": "Sc2NpO6", "space_group": "P4_2/mnm", "share_of_atoms": 0.75, "formation_energy_eV_per_atom": -3.601, "structure_is_from": "Alexandria"}, {"formula": "Ni7O8", "space_group": "Fm-3m", "share_of_atoms": 0.179, "formation_energy_eV_per_atom": -1.166, "structure_is_from": "our own calculations"}, {"formula": "O2", "share_of_atoms": 0.071}], "energy_above_that_mixture_meV_per_atom": 126}, "notes_on_the_results": {"notes": ["The lowest orders that were compared lie within 1 meV per magnetic atom of each other, so in this method the crystal would order only below about 10 K, if at all, unless other pairs of spins couple more strongly.", "Through its 6 O, Ni shares edges with 2 Np, and corners with 8 Sc. Through its 6 O, Sc shares edges with 2 Sc, and corners with 4 Ni and 4 Np. Through its 6 O, Np shares edges with 2 Ni, and corners with 8 Sc.", "The formation energy is relative to Ni's fitted energy, hcp Sc (ferromagnetic in r²SCAN, unlike the real metal; the moments lower that metal by about 40 meV per Sc atom), α-Np and O₂'s fitted energy.", "The magnetic order is undecided, since the lowest states are too close to rank with confidence.", "The gap depends on the order: in r²SCAN+U and on the same k-points, another state, with opposed spins and no net moment, has a gap that is 0.15 eV wider.", "Occupations of the d shells' natural orbitals, out of 1 for each spin, with U = 2.4 eV on Ni: Ni, majority 1.00 × 3, 0.99, 0.61 and minority 1.00, 0.99 × 2, 0.37, 0.15.", "The electrons with a U may settle in several states, and this is the lowest that a search found in this cell.", "The band gap is indirect, from Γ to the zone-boundary point k = (1, 0, −0.5). Both edges of the gap belong to the majority spin. The least direct gap within one spin lies at a point near k = (0.73, 0, −0.4). Here k is in the reciprocal axes of the conventional cell."]}, "run_times": {"relaxation_and_ground_state": ["The learned potential PET-OMat, first guess at the structure, which DFT may not use (12 atoms): 12 s on 4 vCPUs (AMD EPYC).", "r²SCAN+U single point, 11 runs (12 atoms): from 18 s (32 k-points, spin-polarised, light settings) to 69 s (64 k-points, spin-polarised) on 4 vCPUs (Intel Xeon), summing to 7.7 min.", "r²SCAN+U single point, 8 runs (spin-polarised): from 15 s (24 atoms, 48 k-points, light settings) to 50 s (12 atoms, 256 k-points) on 16 vCPUs (Intel Xeon), summing to 4.1 min.", "r²SCAN+U search for the lowest filling of the orbitals, 3 runs (12 atoms, 18 k-points, spin-polarised, light settings): 15 to 80 s each on 4 vCPUs (Intel Xeon), summing to 2.3 min.", "r²SCAN+U relaxation (12 atoms, 147 k-points, spin-polarised, 9 steps): 92 s on 16 vCPUs (Intel Xeon).", "r²SCAN+U single point with band energies, 2 runs (12 atoms, 256 k-points, spin-polarised): 31 s (bands at 30 k-points) and 62 s (bands at 232 k-points) on 16 vCPUs (Intel Xeon).", "r²SCAN+U single point with band energies (12 atoms, 96 k-points, bands at 16 k-points, spin-polarised): 76 s on 4 vCPUs (Intel Xeon).", "r²SCAN+U+SOC single point with band energies (12 atoms, 96 k-points, bands at 16 k-points): 73 s on 16 vCPUs (Intel Xeon).", "Together these used 3.0 vCPU-hours."]}}